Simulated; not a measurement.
{"property": "hyperfine couplings of a paramagnetic defect, as ESR and ENDOR would see them", "host": "crystalline InGaZnO₄, with Ga and Zn ordered in rows", "formula": "InGaZnO4", "defect": "Al on a site of Zn next to Li on a site of Zn", "symbol": "Al_Zn–Li_Zn", "charge": 1, "spin_S": "1/2", "method": "Every coupling is calculated by DFT, and not measured, in the plane-wave PAW program VASP 6.6.1 (a patched build), with the tensors as in Szász, Hornos, Marsman and Gali (Phys. Rev. B 88, 075202). Each is under its method's name: the screened hybrid HSE06; DD-PBE0, an unscreened hybrid with a share of 1/ε∞ = 0.247 of exact exchange (with ε∞ from r²SCAN in our DFT code); the meta-GGA r²SCAN; or the GGA PBEsol. With less exact exchange a trapped carrier tends to spread further. The cell has 168 sites, on r²SCAN's lattice from our DFT code, with the Γ point alone, a cutoff of 435 eV and the PAW files Al_GW, Ga_d_GW, In_d, Li_sv_GW, O and Zn_GW. The starting structure and the spin came from an earlier search over sites, shapes and spins, in r²SCAN and HSE06 in our DFT code. HSE06 relaxed it at that spin, aiming at forces under 0.05 eV/Å. Each method was then made self-consistent at that one structure and spin, from HSE06's orbitals. The contact term includes VASP's perturbative term for the core's polarisation at O, which VASP finds with a GGA's potential in every method. It leaves out the frozen core's polarisation at Al, Ga, In and Zn. The calculation is scalar-relativistic, with no spin–orbit coupling, and so has no g shift and no orbital term. It has no vibrations either. Nuclear spins, moments and abundances are from EasySpin's table, after Stone (IAEA INDC(NDS)-0658 and 0650). For Zn the quadrupole moment is from Stone's later table (INDC(NDS)-0833).", "lab_check": "For nuclei other than transition-metal guests' own, the method passed its check against 73 measured couplings of 45 centres: HSE06's median error in a coupling's size was 7%, with 65 within 30%. DD-PBE0's was 7%, r²SCAN's 10% and PBEsol's 19%. HSE06's median error in 16 measured quadrupole couplings' sizes was 8%, and 58 of 71 centres had the point group of their source's model. Signs weren't checked, and many of the measured values were read from abstracts or from others' tables. Another 8 measured centres have no finished calculation.", "known_error": "In tests in HSE06 on a few centres, the largest coupling of the atom with the most spin changed by up to 7% in a cell twice as large (5 centres, in SiC, AlN, Si₃N₄ and HfO₂), by up to 3% with a higher cutoff and finer grids (9 centres), and by under 1% when relaxed further (10). In the first two of those tests, weaker couplings changed by up to 11% and 6%. All of those were at the Γ point. For five more centres in smaller cells of InGaZnO₄, In₂O₃ and ZnO, three of them at a mean-value point, the higher cutoff and finer grids changed none by over 4%. In narrower gaps the spin reaches further, and the errors are larger: for Se⁺ in Si, in PBEsol, 512 sites on a mesh changed the nearest Si's coupling by about 20%, and a weaker one by over a factor of two. Each PAW file was tested on a few small radicals or free ions, against all-electron X2C in PySCF in the same functional, with the coupling's operator by our own code. Each isotope below has VASP's error in a for the worst test with s-like spin, and for the worst with pure p or d spin, whose a comes from polarisation alone, where there was such a test. Those errors are percentages of the all-electron HSE06 value, and a positive one lies on the side away from zero. With p or d spin, much of r²SCAN's and PBEsol's difference from HSE06 in a is this error in the core's treatment, so b and the atoms' spins compare the functionals more fairly. The field gradients weren't tested in that way. Quadrupole couplings of B, Zn, Ga, Ge and In may be somewhat off. Searching 61 defects again, with three times the random moves, found a lower state at 7 of their 183 stable charges (4%).", "definitions": "Couplings are for H = S·A·I, with the state's whole spin S, and include the sign of the isotope's magnetic moment. The isotropic part a is the contact term. The axial part b is half of the dipolar principal value of largest size, so an axial tensor has a + 2b along its axis and a − b across it. At g = 2, 28.0 MHz splits a line by 1 mT. Vzz is the electric field gradient's principal value of largest size, and η is |Vxx − Vyy|/|Vzz|. In the methods other than HSE06, b and Vzz are from the principal values whose axes lie nearest to HSE06's. An atom's spin is the net spin, in electrons, of all the space that is nearer to it than to any other atom, so a vacancy's is shared among its neighbours. The parts by angular momentum are those within its PAW sphere, which misses much of a diffuse orbital and can take in some of a neighbour's. Places are in Å from the defect's middle. They and the axes are in the Cartesian frame of the primitive cell below. A small v is a vacancy.", "notes": ["The quadrupole coupling of Al may be somewhat too small, through its PAW file.", "The quadrupole coupling of Li may be somewhat too large. "], "structure_in_HSE06": {"in_words": "One Li lies on a 5-fold site of Zn, with 5 O at 1.92 to 2.44 Å. One Al lies on a 5-fold site of Zn, with 5 O at 1.80 to 2.09 Å. Those two atoms are 3.21 Å apart.", "atoms_as_element_x_y_z_spin": ["Li 0.79 0.51 -1.30 0.00", "Al -0.79 -0.51 1.30 0.00", "O -0.83 -2.30 1.15 0.00", "O -2.36 0.35 1.16 0.00", "O 0.83 0.36 1.13 0.01", "O -0.73 -0.47 3.19 0.00", "O 0.93 2.36 -0.80 0.00", "O 0.84 0.42 -3.23 0.04", "O 2.56 -0.42 -1.12 0.83", "O -0.88 -0.55 -0.79 0.00"]}, "spin_on_all_atoms_by_element": {"HSE06": {"Al": 0.0, "Ga": -0.02, "In": 0.0, "Li": 0.0, "O": 1.02, "Zn": 0.0}, "DD-PBE0": {"Al": 0.0, "Ga": -0.02, "In": 0.0, "Li": 0.0, "O": 1.02, "Zn": 0.0}, "r²SCAN": {"Al": 0.0, "Ga": -0.02, "In": 0.0, "Li": -0.01, "O": 1.01, "Zn": 0.01}, "PBEsol": {"Al": 0.0, "Ga": -0.01, "In": 0.0, "Li": 0.0, "O": 0.97, "Zn": 0.05}}, "isotopes": {"⁷Li": {"I": "3/2", "γ/2π_MHz/T": 16.548, "Q_barn": -0.04, "natural_abundance_percent": 92.41, "tests_on_radicals": {"with s-like spin": {"all_electron_a_in_HSE06_MHz": 385, "VASP's_error_percent": {"HSE06": -5, "r²SCAN": -7, "PBEsol": -4}}}}, "²⁷Al": {"I": "5/2", "γ/2π_MHz/T": 11.103, "Q_barn": 0.1466, "natural_abundance_percent": 100.0, "tests_on_radicals": {"with s-like spin": {"all_electron_a_in_HSE06_MHz": 640, "VASP's_error_percent": {"HSE06": -1, "r²SCAN": -5, "PBEsol": 0}}, "with pure p spin": {"all_electron_a_in_HSE06_MHz": -118, "VASP's_error_percent": {"HSE06": 4, "r²SCAN": 11, "PBEsol": -4}}, "VASP's_error_in_b_in_HSE06_percent": 0}}, "¹⁷O": {"I": "5/2", "γ/2π_MHz/T": -5.774, "Q_barn": -0.0256, "natural_abundance_percent": 0.038, "tests_on_radicals": {"with s-like spin": {"all_electron_a_in_HSE06_MHz": -275, "VASP's_error_percent": {"HSE06": 3, "r²SCAN": 15, "PBEsol": 6}}, "with pure p spin": {"all_electron_a_in_HSE06_MHz": -58.8, "VASP's_error_percent": {"HSE06": 5, "r²SCAN": 69, "PBEsol": 19}}, "VASP's_error_in_b_in_HSE06_percent": 2}}, "⁶⁹Ga": {"I": "3/2", "γ/2π_MHz/T": 10.248, "Q_barn": 0.171, "natural_abundance_percent": 60.108, "tests_on_radicals": {"with s-like spin": {"all_electron_a_in_HSE06_MHz": 1783, "VASP's_error_percent": {"HSE06": -1, "r²SCAN": -3, "PBEsol": 0}}, "with pure p spin": {"all_electron_a_in_HSE06_MHz": -310, "VASP's_error_percent": {"HSE06": 22, "r²SCAN": 31, "PBEsol": 5}}, "VASP's_error_in_b_in_HSE06_percent": -2}}, "¹¹⁵In": {"I": "9/2", "γ/2π_MHz/T": 9.386, "Q_barn": 0.77, "natural_abundance_percent": 95.71, "tests_on_radicals": {"with s-like spin": {"all_electron_a_in_HSE06_MHz": 3007, "VASP's_error_percent": {"HSE06": -3, "r²SCAN": 0, "PBEsol": 1}}, "with pure p spin": {"all_electron_a_in_HSE06_MHz": -489, "VASP's_error_percent": {"HSE06": -3, "r²SCAN": 2, "PBEsol": -2}}, "VASP's_error_in_b_in_HSE06_percent": 0}}, "⁶⁷Zn": {"I": "5/2", "γ/2π_MHz/T": 2.669, "Q_barn": 0.122, "natural_abundance_percent": 4.1, "tests_on_radicals": {"with s-like spin": {"all_electron_a_in_HSE06_MHz": 577, "VASP's_error_percent": {"HSE06": -2, "r²SCAN": -1, "PBEsol": 0}}, "VASP's_error_in_b_in_HSE06_percent": 3}}}, "about_the_shells": "No symmetry was imposed on the runs. The approximate point group has those of the crystal's operations that keep the nearby atoms within 0.07 Å (0.2 Å in a flexible network, if its bonds match), and the main spins and their couplings within 15%, in HSE06 or on a mesh if one was run. Spins and tensors are averaged over it, since the supercell and its k-point often have less symmetry than the defect. Where they split like nuclei by more than that, the group found is too low. A shell is the nuclei of one element that lie about as far from the defect's middle and whose principal values match within about 5% of the largest, by symmetry or by chance. Its values are their mean, and its place, neighbours and axis are those of one of them. Only the defect's own atoms, those with the most spin and the most strongly coupled are given, and none that lies nearly as close to the defect's image in the next cell. The values are for one frozen structure, whose spin can be gathered on fewer atoms than ESR finds. A real centre that hops or tunnels between like distortions shows their average, and one on another of the host's sites may differ.", "approximate_point_group": "C1", "shells": [{"nucleus": "⁷Li", "count": 1, "role": "the defect's own", "place_Å": "0.78 0.51 -1.30", "from_the_nearest_atom_with_the_most_spin_Å": 2.01, "neighbours": "4 O at 1.92 to 2.04 Å", "spin_on_each_atom": {"HSE06": -0.004, "DD-PBE0": -0.004, "r²SCAN": -0.005, "PBEsol": -0.003}, "spin_in_its_sphere_in_HSE06": {"p": -0.001}, "isotropic_a_MHz": {"HSE06": -3.15, "DD-PBE0": -3.16, "PBEsol": -2.11}, "axial_b_MHz": {"HSE06": 2.63, "DD-PBE0": 2.63, "r²SCAN": 2.2, "PBEsol": 1.57}, "principal_values_in_HSE06_MHz": [-6.25, -5.3, 2.11], "axis_of_b_in_HSE06": "0.89 -0.46 0.05", "quadrupole_coupling_eQVzz/h_MHz": {"HSE06": -0.14, "DD-PBE0": -0.14, "r²SCAN": -0.12, "PBEsol": -0.08}}, {"nucleus": "²⁷Al", "count": 1, "role": "the defect's own", "place_Å": "-0.78 -0.51 1.30", "from_the_nearest_atom_with_the_most_spin_Å": 4.14, "neighbours": "5 O at 1.80 to 2.09 Å", "spin_on_each_atom": {"HSE06": 0.0, "DD-PBE0": 0.0, "r²SCAN": 0.0, "PBEsol": 0.0}, "isotropic_a_MHz": {"HSE06": -0.56, "DD-PBE0": -0.55, "r²SCAN": -0.76, "PBEsol": -0.68}, "axial_b_MHz": {"HSE06": 0.25, "DD-PBE0": 0.25, "r²SCAN": 0.23, "PBEsol": 0.19}, "principal_values_in_HSE06_MHz": [-0.82, -0.8, -0.06], "axis_of_b_in_HSE06": "0.85 0.09 -0.52", "quadrupole_coupling_eQVzz/h_MHz": {"HSE06": 4.38, "DD-PBE0": 4.38, "r²SCAN": 4.21, "PBEsol": 3.97}, "η_in_HSE06": 0.35}, {"nucleus": "¹⁷O", "count": 1, "role": "the one with the most spin in HSE06", "place_Å": "2.56 -0.42 -1.12", "neighbours": "1 Ga at 1.92 Å, 1 Li at 2.01 Å and 1 Zn at 2.04 Å", "spin_on_each_atom": {"HSE06": 0.834, "DD-PBE0": 0.835, "r²SCAN": 0.721, "PBEsol": 0.522}, "spin_in_its_sphere_in_HSE06": {"s": 0.012, "p": 0.673}, "isotropic_a_MHz": {"HSE06": -49.6, "DD-PBE0": -49.0, "r²SCAN": -90.8, "PBEsol": -21.9}, "core's_part_of_a_in_HSE06_MHz": 108, "axial_b_MHz": {"HSE06": -126, "DD-PBE0": -126, "r²SCAN": -111, "PBEsol": -77.6}, "principal_values_in_HSE06_MHz": [-301, 77.0, 75.5], "axis_of_b_in_HSE06": "0.14 0.00 0.99", "quadrupole_coupling_eQVzz/h_MHz": {"HSE06": -13.6, "DD-PBE0": -13.7, "r²SCAN": -11.3, "PBEsol": -6.87}, "η_in_HSE06": 0.33}, {"nucleus": "⁶⁹Ga", "count": 1, "place_Å": "4.24 0.51 -1.21", "from_the_nearest_atom_with_the_most_spin_Å": 1.92, "neighbours": "5 O at 1.87 to 2.12 Å", "spin_on_each_atom": {"HSE06": -0.011, "DD-PBE0": -0.011, "r²SCAN": -0.011, "PBEsol": -0.007}, "spin_in_its_sphere_in_HSE06": {"s": -0.005, "p": -0.01}, "isotropic_a_MHz": {"HSE06": -82.3, "DD-PBE0": -81.6, "r²SCAN": -79.5, "PBEsol": -68.0}, "axial_b_MHz": {"HSE06": -1.27, "DD-PBE0": -1.26, "r²SCAN": -1.52, "PBEsol": -0.96}, "principal_values_in_HSE06_MHz": [-84.8, -81.8, -80.3], "axis_of_b_in_HSE06": "0.72 0.46 -0.51", "quadrupole_coupling_eQVzz/h_MHz": {"HSE06": 12.9, "DD-PBE0": 13.0, "r²SCAN": 9.98, "PBEsol": 6.24}, "η_in_HSE06": 0.92}, {"nucleus": "⁶⁹Ga", "count": 1, "place_Å": "2.47 -0.50 1.51", "from_the_nearest_atom_with_the_most_spin_Å": 2.63, "neighbours": "4 O at 1.84 to 1.89 Å", "spin_on_each_atom": {"HSE06": -0.005, "DD-PBE0": -0.004, "r²SCAN": -0.005, "PBEsol": -0.002}, "spin_in_its_sphere_in_HSE06": {"s": -0.003, "p": -0.005, "d": 0.001}, "isotropic_a_MHz": {"HSE06": -42.0, "DD-PBE0": -41.8, "r²SCAN": -41.5, "PBEsol": -26.0}, "axial_b_MHz": {"HSE06": -0.65, "DD-PBE0": -0.65, "r²SCAN": -0.68, "PBEsol": -0.32}, "principal_values_in_HSE06_MHz": [-43.3, -41.8, -40.9], "axis_of_b_in_HSE06": "-0.50 -0.44 0.75", "quadrupole_coupling_eQVzz/h_MHz": {"HSE06": -8.64, "DD-PBE0": -8.65, "r²SCAN": -8.26, "PBEsol": -8.32}, "η_in_HSE06": 0.76}, {"nucleus": "¹⁷O", "count": 1, "place_Å": "3.99 0.38 0.90", "from_the_nearest_atom_with_the_most_spin_Å": 2.6, "neighbours": "2 Ga at 1.85 to 2.12 Å and 2 Zn at 2.06 to 2.08 Å", "spin_on_each_atom": {"HSE06": 0.074, "DD-PBE0": 0.074, "r²SCAN": 0.092, "PBEsol": 0.091}, "spin_in_its_sphere_in_HSE06": {"s": 0.002, "p": 0.068}, "isotropic_a_MHz": {"HSE06": -9.54, "DD-PBE0": -9.44, "r²SCAN": -11.1, "PBEsol": -2.31}, "core's_part_of_a_in_HSE06_MHz": 11.4, "axial_b_MHz": {"HSE06": -13.6, "DD-PBE0": -13.5, "r²SCAN": -16.4, "PBEsol": -15.3}, "principal_values_in_HSE06_MHz": [-36.8, 4.19, 3.95], "axis_of_b_in_HSE06": "0.59 0.33 0.74", "quadrupole_coupling_eQVzz/h_MHz": {"HSE06": -3.2, "DD-PBE0": -3.2, "r²SCAN": -3.08, "PBEsol": -2.99}, "η_in_HSE06": 0.46}, {"nucleus": "¹¹⁵In", "count": 1, "place_Å": "2.50 -0.49 -4.24", "from_the_nearest_atom_with_the_most_spin_Å": 3.12, "neighbours": "6 O at 2.15 to 2.26 Å", "spin_on_each_atom": {"HSE06": -0.003, "DD-PBE0": -0.003, "r²SCAN": -0.003, "PBEsol": -0.002}, "spin_in_its_sphere_in_HSE06": {"s": -0.001, "p": -0.002}, "isotropic_a_MHz": {"HSE06": -15.8, "DD-PBE0": -15.3, "r²SCAN": -16.2, "PBEsol": -19.2}, "axial_b_MHz": {"HSE06": -0.53, "DD-PBE0": -0.53, "r²SCAN": -0.47, "PBEsol": -0.35}, "principal_values_in_HSE06_MHz": [-16.9, -15.5, -15.1], "axis_of_b_in_HSE06": "-0.05 0.22 0.97", "quadrupole_coupling_eQVzz/h_MHz": {"HSE06": 206, "DD-PBE0": 206, "r²SCAN": 197, "PBEsol": 200}, "η_in_HSE06": 0.54}, {"nucleus": "⁶⁷Zn", "count": 1, "place_Å": "2.50 -2.45 -1.26", "from_the_nearest_atom_with_the_most_spin_Å": 2.04, "neighbours": "4 O at 1.96 to 2.04 Å", "spin_on_each_atom": {"HSE06": -0.002, "DD-PBE0": -0.002, "r²SCAN": 0.003, "PBEsol": 0.011}, "spin_in_its_sphere_in_HSE06": {"s": -0.003, "p": -0.005, "d": 0.007}, "isotropic_a_MHz": {"HSE06": -13.4, "DD-PBE0": -13.3, "r²SCAN": -14.5, "PBEsol": -13.6}, "axial_b_MHz": {"HSE06": -0.7, "DD-PBE0": -0.71, "r²SCAN": -1.18, "PBEsol": -1.6}, "principal_values_in_HSE06_MHz": [-14.8, -12.9, -12.6], "axis_of_b_in_HSE06": "0.98 0.09 -0.17", "quadrupole_coupling_eQVzz/h_MHz": {"HSE06": 11.5, "DD-PBE0": 11.5, "r²SCAN": 10.3, "PBEsol": 7.79}, "η_in_HSE06": 0.41}], "agreement_between_methods": {"about": "Each is against HSE06. The overlap is 1 − Σ|s − s′|/Σ(|s| + |s′|) over all atoms, and is 1 where their spins are the same. The counts and the mean are over the shells above that have a principal value of 5 MHz or more in HSE06, and the mean is of the changes' sizes, in the principal value whose axis lies nearest to that of HSE06's largest. DD-PBE0 has nearly HSE06's share of exact exchange in this host, so their agreement is little test.", "DD-PBE0": {"overlap_of_the_atoms'_spins": 1.0, "shells_with_the_same_sign_of_a": "7 of 7", "same_strongest_shell": true, "mean_change_in_the_largest_principal_value_percent": 1}, "r²SCAN": {"overlap_of_the_atoms'_spins": 0.89, "shells_with_the_same_sign_of_a": "6 of 6", "same_strongest_shell": true, "mean_change_in_the_largest_principal_value_percent": 7}, "PBEsol": {"overlap_of_the_atoms'_spins": 0.69, "shells_with_the_same_sign_of_a": "7 of 7", "same_strongest_shell": true, "mean_change_in_the_largest_principal_value_percent": 24}}, "host_crystal": {"space_group": "P2/m", "primitive_cell_Å": ["6.6346 0.0248 0.0275", "-1.6479 2.8543 0.0000", "1.6985 0.9806 8.6074"], "supercell_matrix": [[-2, -3, 1], [0, 3, -1], [-1, -3, -1]], "nearest_image_Å": 13.2}, "run_times": ["a rough start in PBEsol or PBEsol+U, an HSE06 relaxation, and the couplings in HSE06 and then in the three other methods, in VASP (168 atoms): 8,120 s on 32 vCPUs (Intel Xeon)."]}